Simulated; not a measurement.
{"formula": "Rb2InGaBr6", "space_group": "Fm-3m", "property": "refractive index and optical absorption", "method": {"name": "r²SCAN+rVV10 by independent particles, moved to HSE06's gap, without excitons, local fields, phonons or spin–orbit coupling", "program": "dft", "known_error": "In our tests on 54 crystals with direct gaps over 1.2 eV, it missed the refractive index measured below the gap by 3% on average, while Abbe numbers were about a quarter too high, and absorption near the edge was often only half the measured."}, "notes": ["The onsets share the error of HSE06's gap. In our tests on 31 oxides and halides of Zn, Cd, Ga, In, Ge, Sn or Sb, HSE06's gap was nearly always narrower than the measured one, by 0.55 eV on average.", "Coordinates of k are in the reciprocal axes of the conventional cell."], "caution": "Some of these results are doubtful; see the notes after them.", "structure": {"cell": {"a": 11.078}, "sites": [["Rb", "8c", 0.25, 0.25, 0.25], ["In", "4a", 0, 0, 0], ["Ga", "4b", 0.5, 0.5, 0.5], ["Br", "24e", 0.2422, 0, 0]], "relaxed_in": "r²SCAN+rVV10", "starting_structure": "a calculated one from the Open Quantum Materials Database"}, "values": {"refractive_index_at_long_wavelengths": 2.23, "electronic_permittivity": 4.95, "refractive_index_at_589_nm": 3.06, "abbe_number": null, "onset_of_direct_absorption_at_1_per_μm_eV": 2.03, "onset_above_band_gap_eV": 0.82, "onset_of_direct_absorption_at_10_per_μm_eV": 2.03, "direct_absorption_at_589_nm_per_μm": 61, "efficiency_of_an_ideal_solar_cell_0.5_μm_thick_by_direct_absorption_percent": 11.3}, "ground_state": {"method": "r²SCAN+rVV10", "program": "dft", "energy_above_hull_meV_per_atom": 76, "magnetic_order": "none"}, "notes_on_the_results": {"notes": ["Every transition is moved up by 0.39 eV, which makes the least direct gap 2.03 eV, as in HSE06. The band gap in HSE06 is 1.21 eV, and without phonons nothing is absorbed between the two.", "The transition across r²SCAN+rVV10's least direct gap, at a point near k = (0.71, 0.54, 0.25), is allowed: its Kane energy 2|p|²/m is 2.91 eV, as a mean over polarisations.", "Up to 9 eV, the mean ε₂, smoothed by 0.1 eV, has peaks of 11 at 2.1 eV and 4.1 at 4.7 eV.", "Light of 589 nm lies above the direct gap, so the index there is the real part of a complex one, which we haven't tested and which can change fast with the wavelength. The index doesn't rise from 656 nm to 486, where it is 3.16 and 1.27, so it has no Abbe number.", "Sunlight (AM1.5G) offers 39.5 mA/cm² above the band gap of 1.21 eV, of which a film 500 nm thick on a mirror, with no reflection at its front, absorbs 13.9 by direct transitions. With only the radiative loss of a perfect absorber with that gap, a film's efficiency would be 11.3%. With so indirect a gap a real film also absorbs with a phonon's help, as silicon does, and could be far more efficient.", "The remaining notes are on the crystal's structure and ground state.", "At its size, the gap in r²SCAN+rVV10 is typically 20 to 40% too narrow, by our tests, and can be under half the real one."]}, "run_times": {"this_property": ["HSE06 single point with band energies (10 atoms, 4×4×4 k-mesh, bands at 1 k-point): 9 s on 16 vCPUs (AMD EPYC).", "r²SCAN+rVV10 single point with independent-particle optics (10 atoms, 4×4×4 k-mesh, 102 bands, k·p interpolation between the k-points): 55 s on 4 vCPUs (Intel Xeon).", "r²SCAN+rVV10 single point with independent-particle optics (10 atoms, 4×4×4 k-mesh, 1 k-point for the optics, 21 empty bands): 34 s on 4 vCPUs (Intel Xeon).", "Together these used 8.3 vCPU-minutes."]}}